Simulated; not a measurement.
{"series": "on α-cristobalite SiO₂(101) with 4.9 single silanols per nm²: first SiMe₃(NMe₂) binds at O–H and loses NMe₂ as HNMe₂; and in this step a molecule puts one oxygen into the grafted atom's bond to Me", "what_changes": "the molecule", "about": "These values are gathered from the members' own records, and the series may have further members that aren't given here. A pair of members is compared in the methods that have both. The methods disagree on it if two put it in opposite orders, each by more than any stated margin, and it's otherwise too close to tell if one is within that margin. Signs are counted likewise. A percentage is null where the mean size is within the margin. Agreement between methods doesn't show that they're right.", "quantities": [{"quantity": "the barrier from the lowest earlier minimum on the surface to the saddle, in eV", "methods_and_checks": ["Plane-wave PAW DFT on slabs in the DFT code, with no zero-point terms. A learned potential proposed the structures, r²SCAN+rVV10 converged them, and any other method is a single point on those. This sort of step hasn't been checked against measurements. Where 17 of our saddles' energies from the gas were set against experiments, mostly for small molecules on silicon and metals, r²SCAN+rVV10 was off by 0.38 eV on average (70% of their mean size), and too low in 16. On the same structures the error was 0.30 eV (55%) in rev-vdW-DF2, 0.28 eV (51%) in RPBE. RPBE has no dispersion term, so can put a state that dispersion binds, as it does a large adsorbed molecule, far too high. The methods' agreement is therefore also counted without it. A value “on a cluster” is a hybrid's on the slab, corrected to the named method on a cluster that is cut from it, and so isn't independent of that hybrid's."], "members": [{"member": "H₂O₂", "r²SCAN+rVV10": 1.28, "HSE06-D3(BJ)": 1.85, "rev-vdW-DF2": 1.13, "RPBE": 1.48, "ωB97M-V": 2.06}, {"member": "N₂O", "r²SCAN+rVV10": 2.66, "CCSD(T) on a cluster": 2.77, "HSE06-D3(BJ)": 2.93, "rev-vdW-DF2": 2.48, "RPBE": 2.71, "ωB97M-V": 2.77}], "agreement": {"margin": 0.03, "all methods but RPBE and CCSD(T) on a cluster": {"on_each_member's_sign": {"agree": 2, "disagree": 0}, "on_each_pair's_order": {"agree": 1, "disagree": 0}}, "all methods": {"on_each_member's_sign": {"agree": 2, "disagree": 0}, "on_each_pair's_order": {"agree": 1, "disagree": 0}}, "HSE06-D3(BJ) against r²SCAN+rVV10": {"on_each_member's_sign": {"agree": 2, "disagree": 0}, "on_each_pair's_order": {"agree": 1, "disagree": 0}, "mean_difference": 0.42, "mean_absolute_difference_as_percent_of_the_mean_size": 21.3, "mean_absolute_difference_in_changes_between_members_as_percent_of_their_mean_size": 21.7}, "rev-vdW-DF2 against r²SCAN+rVV10": {"on_each_member's_sign": {"agree": 2, "disagree": 0}, "on_each_pair's_order": {"agree": 1, "disagree": 0}, "mean_difference": -0.165, "mean_absolute_difference_as_percent_of_the_mean_size": 8.4, "mean_absolute_difference_in_changes_between_members_as_percent_of_their_mean_size": 2.2}, "ωB97M-V against r²SCAN+rVV10": {"on_each_member's_sign": {"agree": 2, "disagree": 0}, "on_each_pair's_order": {"agree": 1, "disagree": 0}, "mean_difference": 0.445, "mean_absolute_difference_as_percent_of_the_mean_size": 22.6, "mean_absolute_difference_in_changes_between_members_as_percent_of_their_mean_size": 48.6}, "RPBE against r²SCAN+rVV10": {"on_each_member's_sign": {"agree": 2, "disagree": 0}, "on_each_pair's_order": {"agree": 1, "disagree": 0}, "mean_difference": 0.125, "mean_absolute_difference_as_percent_of_the_mean_size": 6.3, "mean_absolute_difference_in_changes_between_members_as_percent_of_their_mean_size": 10.9}}}, {"quantity": "the largest rise on the whole way from the reactants to the products, any desorption included, in eV", "methods_and_checks": ["Plane-wave PAW DFT on slabs in the DFT code, with no zero-point terms. A learned potential proposed the structures, r²SCAN+rVV10 converged them, and any other method is a single point on those. This sort of step hasn't been checked against measurements. Where 17 of our saddles' energies from the gas were set against experiments, mostly for small molecules on silicon and metals, r²SCAN+rVV10 was off by 0.38 eV on average (70% of their mean size), and too low in 16. On the same structures the error was 0.30 eV (55%) in rev-vdW-DF2, 0.28 eV (51%) in RPBE. RPBE has no dispersion term, so can put a state that dispersion binds, as it does a large adsorbed molecule, far too high. The methods' agreement is therefore also counted without it. A value “on a cluster” is a hybrid's on the slab, corrected to the named method on a cluster that is cut from it, and so isn't independent of that hybrid's."], "members": [{"member": "H₂O₂", "r²SCAN+rVV10": 1.28, "HSE06-D3(BJ)": 1.85, "rev-vdW-DF2": 1.13, "RPBE": 1.48, "ωB97M-V": 2.06}, {"member": "N₂O", "r²SCAN+rVV10": 2.66, "CCSD(T) on a cluster": 2.77, "HSE06-D3(BJ)": 2.93, "rev-vdW-DF2": 2.48, "RPBE": 2.87, "ωB97M-V": 2.77}], "agreement": {"margin": 0.03, "all methods but RPBE and CCSD(T) on a cluster": {"on_each_member's_sign": {"agree": 2, "disagree": 0}, "on_each_pair's_order": {"agree": 1, "disagree": 0}}, "all methods": {"on_each_member's_sign": {"agree": 2, "disagree": 0}, "on_each_pair's_order": {"agree": 1, "disagree": 0}}, "HSE06-D3(BJ) against r²SCAN+rVV10": {"on_each_member's_sign": {"agree": 2, "disagree": 0}, "on_each_pair's_order": {"agree": 1, "disagree": 0}, "mean_difference": 0.42, "mean_absolute_difference_as_percent_of_the_mean_size": 21.3, "mean_absolute_difference_in_changes_between_members_as_percent_of_their_mean_size": 21.7}, "rev-vdW-DF2 against r²SCAN+rVV10": {"on_each_member's_sign": {"agree": 2, "disagree": 0}, "on_each_pair's_order": {"agree": 1, "disagree": 0}, "mean_difference": -0.165, "mean_absolute_difference_as_percent_of_the_mean_size": 8.4, "mean_absolute_difference_in_changes_between_members_as_percent_of_their_mean_size": 2.2}, "ωB97M-V against r²SCAN+rVV10": {"on_each_member's_sign": {"agree": 2, "disagree": 0}, "on_each_pair's_order": {"agree": 1, "disagree": 0}, "mean_difference": 0.445, "mean_absolute_difference_as_percent_of_the_mean_size": 22.6, "mean_absolute_difference_in_changes_between_members_as_percent_of_their_mean_size": 48.6}, "RPBE against r²SCAN+rVV10": {"on_each_member's_sign": {"agree": 2, "disagree": 0}, "on_each_pair's_order": {"agree": 1, "disagree": 0}, "mean_difference": 0.205, "mean_absolute_difference_as_percent_of_the_mean_size": 10.4, "mean_absolute_difference_in_changes_between_members_as_percent_of_their_mean_size": 0.7}}}, {"quantity": "the saddle's energy from the gas, in eV", "methods_and_checks": ["Plane-wave PAW DFT on slabs in the DFT code, with no zero-point terms. A learned potential proposed the structures, r²SCAN+rVV10 converged them, and any other method is a single point on those. This sort of step hasn't been checked against measurements. Where 17 of our saddles' energies from the gas were set against experiments, mostly for small molecules on silicon and metals, r²SCAN+rVV10 was off by 0.38 eV on average (70% of their mean size), and too low in 16. On the same structures the error was 0.30 eV (55%) in rev-vdW-DF2, 0.28 eV (51%) in RPBE. RPBE has no dispersion term, so can put a state that dispersion binds, as it does a large adsorbed molecule, far too high. The methods' agreement is therefore also counted without it. A value “on a cluster” is a hybrid's on the slab, corrected to the named method on a cluster that is cut from it, and so isn't independent of that hybrid's."], "members": [{"member": "H₂O₂", "r²SCAN+rVV10": 0.53, "HSE06-D3(BJ)": 1.14, "rev-vdW-DF2": 0.44, "RPBE": 1.18, "ωB97M-V": 1.39}, {"member": "N₂O", "r²SCAN+rVV10": 2.35, "CCSD(T) on a cluster": 2.44, "HSE06-D3(BJ)": 2.64, "rev-vdW-DF2": 2.25, "RPBE": 2.87, "ωB97M-V": 2.45}], "agreement": {"margin": 0.03, "all methods but RPBE and CCSD(T) on a cluster": {"on_each_member's_sign": {"agree": 2, "disagree": 0}, "on_each_pair's_order": {"agree": 1, "disagree": 0}}, "all methods": {"on_each_member's_sign": {"agree": 2, "disagree": 0}, "on_each_pair's_order": {"agree": 1, "disagree": 0}}, "HSE06-D3(BJ) against r²SCAN+rVV10": {"on_each_member's_sign": {"agree": 2, "disagree": 0}, "on_each_pair's_order": {"agree": 1, "disagree": 0}, "mean_difference": 0.45, "mean_absolute_difference_as_percent_of_the_mean_size": 31.2, "mean_absolute_difference_in_changes_between_members_as_percent_of_their_mean_size": 17.6}, "rev-vdW-DF2 against r²SCAN+rVV10": {"on_each_member's_sign": {"agree": 2, "disagree": 0}, "on_each_pair's_order": {"agree": 1, "disagree": 0}, "mean_difference": -0.095, "mean_absolute_difference_as_percent_of_the_mean_size": 6.6, "mean_absolute_difference_in_changes_between_members_as_percent_of_their_mean_size": 0.5}, "ωB97M-V against r²SCAN+rVV10": {"on_each_member's_sign": {"agree": 2, "disagree": 0}, "on_each_pair's_order": {"agree": 1, "disagree": 0}, "mean_difference": 0.48, "mean_absolute_difference_as_percent_of_the_mean_size": 33.3, "mean_absolute_difference_in_changes_between_members_as_percent_of_their_mean_size": 41.8}, "RPBE against r²SCAN+rVV10": {"on_each_member's_sign": {"agree": 2, "disagree": 0}, "on_each_pair's_order": {"agree": 1, "disagree": 0}, "mean_difference": 0.585, "mean_absolute_difference_as_percent_of_the_mean_size": 40.6, "mean_absolute_difference_in_changes_between_members_as_percent_of_their_mean_size": 7.1}}}, {"quantity": "the adsorption energy, in eV", "methods_and_checks": ["Plane-wave PAW DFT on slabs in the DFT code, with no zero-point terms. A learned potential proposed the structures, r²SCAN+rVV10 converged them, and any other method is a single point on those. This sort of step hasn't been checked against measurements. Where 17 of our saddles' energies from the gas were set against experiments, mostly for small molecules on silicon and metals, r²SCAN+rVV10 was off by 0.38 eV on average (70% of their mean size), and too low in 16. On the same structures the error was 0.30 eV (55%) in rev-vdW-DF2, 0.28 eV (51%) in RPBE. RPBE has no dispersion term, so can put a state that dispersion binds, as it does a large adsorbed molecule, far too high. The methods' agreement is therefore also counted without it. A value “on a cluster” is a hybrid's on the slab, corrected to the named method on a cluster that is cut from it, and so isn't independent of that hybrid's."], "members": [{"member": "H₂O₂", "r²SCAN+rVV10": -0.74, "CCSD(T) on a cluster": -0.67, "HSE06-D3(BJ)": -0.71, "rev-vdW-DF2": -0.7, "RPBE": -0.3, "ωB97M-V": -0.67}, {"member": "N₂O", "r²SCAN+rVV10": -0.31, "CCSD(T) on a cluster": -0.33, "HSE06-D3(BJ)": -0.28, "rev-vdW-DF2": -0.24, "RPBE": 0.16, "ωB97M-V": -0.32}], "agreement": {"margin": 0.03, "all methods but CCSD(T) on a cluster and RPBE": {"on_each_member's_sign": {"agree": 2, "disagree": 0}, "on_each_pair's_order": {"agree": 1, "disagree": 0}}, "all methods": {"on_each_member's_sign": {"agree": 1, "disagree": 1}, "on_each_pair's_order": {"agree": 1, "disagree": 0}}, "HSE06-D3(BJ) against r²SCAN+rVV10": {"on_each_member's_sign": {"agree": 2, "disagree": 0}, "on_each_pair's_order": {"agree": 1, "disagree": 0}, "mean_difference": 0.03, "mean_absolute_difference_as_percent_of_the_mean_size": 5.7, "mean_absolute_difference_in_changes_between_members_as_percent_of_their_mean_size": 0.0}, "rev-vdW-DF2 against r²SCAN+rVV10": {"on_each_member's_sign": {"agree": 2, "disagree": 0}, "on_each_pair's_order": {"agree": 1, "disagree": 0}, "mean_difference": 0.055, "mean_absolute_difference_as_percent_of_the_mean_size": 10.5, "mean_absolute_difference_in_changes_between_members_as_percent_of_their_mean_size": 7.0}, "ωB97M-V against r²SCAN+rVV10": {"on_each_member's_sign": {"agree": 2, "disagree": 0}, "on_each_pair's_order": {"agree": 1, "disagree": 0}, "mean_difference": 0.03, "mean_absolute_difference_as_percent_of_the_mean_size": 7.6, "mean_absolute_difference_in_changes_between_members_as_percent_of_their_mean_size": 18.6}, "CCSD(T) on a cluster against r²SCAN+rVV10": {"on_each_member's_sign": {"agree": 2, "disagree": 0}, "on_each_pair's_order": {"agree": 1, "disagree": 0}, "mean_difference": 0.025, "mean_absolute_difference_as_percent_of_the_mean_size": 8.6, "mean_absolute_difference_in_changes_between_members_as_percent_of_their_mean_size": 20.9}, "RPBE against r²SCAN+rVV10": {"on_each_member's_sign": {"agree": 1, "disagree": 1}, "on_each_pair's_order": {"agree": 1, "disagree": 0}, "mean_difference": 0.455, "mean_absolute_difference_as_percent_of_the_mean_size": 86.7, "mean_absolute_difference_in_changes_between_members_as_percent_of_their_mean_size": 7.0}}}, {"quantity": "the reaction energy, in eV", "methods_and_checks": ["Plane-wave PAW DFT on slabs in the DFT code, with no zero-point terms. A learned potential proposed the structures, r²SCAN+rVV10 converged them, and any other method is a single point on those. This sort of step hasn't been checked against measurements. Where 17 of our saddles' energies from the gas were set against experiments, mostly for small molecules on silicon and metals, r²SCAN+rVV10 was off by 0.38 eV on average (70% of their mean size), and too low in 16. On the same structures the error was 0.30 eV (55%) in rev-vdW-DF2, 0.28 eV (51%) in RPBE. RPBE has no dispersion term, so can put a state that dispersion binds, as it does a large adsorbed molecule, far too high. The methods' agreement is therefore also counted without it. A value “on a cluster” is a hybrid's on the slab, corrected to the named method on a cluster that is cut from it, and so isn't independent of that hybrid's."], "members": [{"member": "H₂O₂", "r²SCAN+rVV10": -3.82, "HSE06-D3(BJ)": -3.78, "rev-vdW-DF2": -3.67, "RPBE": -3.37, "ωB97M-V": -3.85}, {"member": "N₂O", "r²SCAN+rVV10": -3.09, "HSE06-D3(BJ)": -3.16, "rev-vdW-DF2": -2.93, "RPBE": -2.64, "ωB97M-V": -3.68}], "agreement": {"margin": 0.03, "all methods but RPBE": {"on_each_member's_sign": {"agree": 2, "disagree": 0}, "on_each_pair's_order": {"agree": 1, "disagree": 0}}, "all methods": {"on_each_member's_sign": {"agree": 2, "disagree": 0}, "on_each_pair's_order": {"agree": 1, "disagree": 0}}, "HSE06-D3(BJ) against r²SCAN+rVV10": {"on_each_member's_sign": {"agree": 2, "disagree": 0}, "on_each_pair's_order": {"agree": 1, "disagree": 0}, "mean_difference": -0.015, "mean_absolute_difference_as_percent_of_the_mean_size": 1.6, "mean_absolute_difference_in_changes_between_members_as_percent_of_their_mean_size": 15.1}, "rev-vdW-DF2 against r²SCAN+rVV10": {"on_each_member's_sign": {"agree": 2, "disagree": 0}, "on_each_pair's_order": {"agree": 1, "disagree": 0}, "mean_difference": 0.155, "mean_absolute_difference_as_percent_of_the_mean_size": 4.5, "mean_absolute_difference_in_changes_between_members_as_percent_of_their_mean_size": 1.4}, "ωB97M-V against r²SCAN+rVV10": {"on_each_member's_sign": {"agree": 2, "disagree": 0}, "on_each_pair's_order": {"agree": 1, "disagree": 0}, "mean_difference": -0.31, "mean_absolute_difference_as_percent_of_the_mean_size": 9.0, "mean_absolute_difference_in_changes_between_members_as_percent_of_their_mean_size": 76.7}, "RPBE against r²SCAN+rVV10": {"on_each_member's_sign": {"agree": 2, "disagree": 0}, "on_each_pair's_order": {"agree": 1, "disagree": 0}, "mean_difference": 0.45, "mean_absolute_difference_as_percent_of_the_mean_size": 13.0, "mean_absolute_difference_in_changes_between_members_as_percent_of_their_mean_size": 0.0}}}]}